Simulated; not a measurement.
{"formula": "CdZn4Se5", "space_group": "I-4m2", "property": "point defect", "of": {"defect": "interstitial H"}, "method": {"name": "r²SCAN supercell at one k-point, searched from several starting structures in PBEsol, corrected for its size, and set against HSE06's band edges", "program": "VASP 6.6.1, with our DFT code for the band edges and the permittivity, and pydefect 0.10.1 for the correction", "known_error": "Hydrogen's levels were 0.07 eV from measured ones on average in eight semiconductors; formation energies were 0.5 eV off for Schottky and Frenkel pairs, nearly all in halides, and a like calculation of neutral oxygen vacancies was 0.8 eV off."}, "notes": ["Charges from +1 to −1 were calculated, in a supercell of 90 atoms whose images lie 12.2 Å apart. There, at one mean-value k-point, away from Γ, VASP relaxed eleven defect structures with PBEsol, and then, with r²SCAN, the best at each charge that the defect held. A relaxation stops, often at its first step in the second functional, once it is predicted to gain under 4 meV more in the first or 8 meV in the second, and that gain is counted. One that runs out of steps may have up to 50 meV left. The size correction (after Kumagai and Oba) uses a static permittivity of 9.6 to 9.8 by axis.", "H₂ is taken as no richer than at 1000 K and 1 bar, and all else is at 0 K.", "Only its likeliest places were calculated, so a lower one may have been missed. Only the nearest neighbours are listed, so longer bonds may be left out.", "The remaining notes are on the crystal's structure and ground state.", "The gap in r²SCAN is typically 20 to 30% too narrow, by our tests."], "caution": "Some of these results are doubtful; see the notes after them.", "values": {"host_band_gap_eV": 2.11, "stable_charges": [1, -1], "transition_levels": [{"charges": "+1/-1", "above_valence_band_eV": 1.62, "below_conduction_band_eV": 0.5}], "formation_energy_with_fermi_level_at_valence_band_top_eV": {"+1": 0.76, "-1": 4.0}, "formation_energy_with_fermi_level_in_mid_gap_eV": 1.82, "growth_for_these_energies": {"favours_the_defect": "most", "chemical_potentials_from_elements_at_0_K_eV": {"H": -0.71}, "in_equilibrium_with": ["H₂ gas at 1000 K and 1 bar"]}}, "structure": {"cell": {"a": 4.057, "c": 28.986}, "sites": [["Cd", "2a", 0, 0, 0], ["Zn", "4e", 0, 0, 0.2019], ["Zn", "4e", 0, 0, 0.3944], ["Se", "2c", 0, 0.5, 0.25], ["Se", "4f", 0, 0.5, 0.0578], ["Se", "4f", 0, 0.5, 0.6537]], "relaxed_in": "r²SCAN", "starting_structure": "a calculated one from the Materials Project"}, "ground_state": {"method": "r²SCAN", "program": "our DFT code", "energy_above_hull_meV_per_atom": 9, "magnetic_order": "none"}, "notes_on_the_results": {"notes": ["Aligned by the mean electrostatic potential, HSE06's valence-band top lies 0.32 eV below r²SCAN's, and its conduction-band bottom 0.21 eV above r²SCAN's, whose gap is 1.59 eV with the supercell's settings. Unless it is said below, a deep level stays put while those edges move, so its depth changes by that edge's shift.", "The level (+1/−1) takes more than one electron at once (negative U), and there the charge 0 lies 0.46 eV higher with its electron self-trapped (and its self-interaction taken out).", "At a charge of +1, it has 1 Se at 1.49 Å, and one Cd atom has moved 0.7 Å away from it. At a charge of −1, it has 2 Zn at 1.70 to 1.75 Å, and 2 Zn atoms have moved 0.6 to 0.7 Å towards it.", "These further numbers aren't settled. The distortion that traps the electron costs 0.92 eV, so that its light would peak at 1.16 eV.", "With the Fermi level at the valence-band top, the formation energy is 2.83 eV at a charge of 0. By these runs that charge is never stable.", "The remaining notes are on the crystal's structure and ground state.", "Learned potentials relaxed some other structures of this formula and put them higher, and DFT didn't calculate them, so one may still be lower."]}, "run_times": {"this_property": ["Our DFT code, r²SCAN single point (10 atoms, 49 k-points): 10 s on 4 vCPUs (AMD EPYC).", "Our DFT code, HSE06 single point with band energies (10 atoms, 49 k-points, bands at 1 k-point): 58 s on 16 vCPUs (AMD EPYC).", "Our DFT code, r²SCAN single point with band energies (10 atoms, 81 k-points, bands at 4 k-points): 14 s on 4 vCPUs (AMD EPYC).", "Our DFT code, r²SCAN DFPT Γ-point phonons, permittivity and Born charges with their ground state (10 atoms, 81 k-points, 200-point k-mesh for the density and further k-points of its own for the field's response): 99 s on 16 vCPUs (AMD EPYC).", "pydefect, finite-size charge corrections, 14 runs: 2 to 5 s each on 4 vCPUs, summing to 32 s.", "Its runs, timed or not, include those on the perfect crystal, and any on an element, but not those behind its hull of competing phases."]}}